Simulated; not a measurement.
{"material": "Cu(111) on RuSi(110) (caesium chloride structure)", "family": "metal films on silicides and a germanide", "design": {"metal": "Cu(111)", "substrate": "RuSi(110)"}, "interface": "Cu(111) on RuSi(110) (caesium chloride structure)", "metal_structure": "fcc", "model": "A clean film on a clean face, at 0 K. It is strained to a common cell with at least six of its atoms to a layer, and never to a smaller one or a multiple of that, even where the two lattices match, so it usually meets the face at many different sites. The work of adhesion is the work to part them, or twice the metal's surface energy if that is less. The contact angle follows from it by the Young–Dupré equation.", "method": "r²SCAN+rVV10 with PAW at 450 eV, in the DFT code. The learned potential PET-MAD searched for the face's reconstruction and the film's placing, and DFT relaxed the lowest that it found, with the ceramic's lower half held and the film's outer layers rigid. There is no dipole correction. Each material's crystal and surface energy, and an insulator's band edges, were calculated once beforehand, and aren't among this design's timed runs.", "check_against_measurements": {"summary": "No measurement of wetting was found for these crystals, so the values are unchecked. On insulating oxides and halides, the same method's changes were 0.73 J/m² off, against 0.84 for predicting none.", "properties": {}}, "work_of_adhesion_J_per_m2": 3.2, "work_to_part_J_per_m2": 3.2, "work_to_part_before_sides_relax_J_per_m2": 3.31, "work_to_part_by_PET_MAD_J_per_m2": 2.76, "given_back_as_sides_relax_J_per_m2": {"film": 0.08, "ceramic": 0.04}, "contact_angle_degrees": 44, "metal_surface_energy_J_per_m2": 1.85, "ceramic_surface_energy_mean_of_both_faces_J_per_m2": 2.08, "first_layer_above_highest_ceramic_atom_angstrom": 2.14, "first_layer_to_nearest_ceramic_atom": {"Cu–Si": {"least_angstrom": 2.34, "mean_angstrom": 2.6, "film_atoms": 18, "film_atoms_near_the_least": 11, "near_means_within_angstrom": 0.35}, "Cu–Ru": {"least_angstrom": 2.52, "mean_angstrom": 2.69, "film_atoms": 18, "film_atoms_near_the_least": 17, "near_means_within_angstrom": 0.35}}, "in_the_top_angstrom_of_a_cell_of_the_bare_face": "1 Si and 1 Ru", "area_angstrom2": 95.7, "film_principal_strains": [0.0035, -0.0352], "angle_as_laid_between_film_shortest_in_plane_bond_and_face_shortest_repeat_degrees": 5.4, "k_mesh": [5, 2, 1], "crystals": ["RuSi is indexed in Pm-3m, with a = 2.908 Å, as DFT relaxed it. It started from the Materials Project's entry mp-381, which PET-MAD relaxed first."], "structure_relaxed_by_PET_MAD": {"cell_angstrom": [[-4.113, 2.908, 0.0], [-12.338, -14.541, 0.0], [0.0, 0.0, 25.668]], "elements": ["Si", "Si", "Si", "Si", "Si", "Si", "Si", "Si", "Ru", "Ru", "Ru", "Ru", "Ru", "Ru", "Ru", "Ru", "Si", "Si", "Si", "Si", "Si", "Si", "Si", "Si", "Ru", "Ru", "Ru", "Ru", "Ru", "Ru", "Ru", "Ru", "Si", "Si", "Si", "Si", "Si", "Si", "Si", "Si", "Ru", "Ru", "Ru", "Ru", "Ru", "Ru", "Ru", "Ru", "Si", "Si", "Si", "Si", "Si", "Si", "Si", "Si", "Ru", "Ru", "Ru", "Ru", "Ru", "Ru", "Ru", "Ru", "Cu", "Cu", "Cu", "Cu", "Cu", "Cu", "Cu", "Cu", "Cu", "Cu", "Cu", "Cu", "Cu", "Cu", "Cu", "Cu", "Cu", "Cu", "Cu", "Cu", "Cu", "Cu", "Cu", "Cu", "Cu", "Cu", "Cu", "Cu", "Cu", "Cu", "Cu", "Cu", "Cu", "Cu", "Cu", "Cu", "Cu", "Cu", "Cu", "Cu", "Cu", "Cu", "Cu", "Cu", "Cu", "Cu", "Cu", "Cu", "Cu", "Cu", "Cu", "Cu", "Cu", "Cu", "Cu", "Cu", "Cu", "Cu", "Cu", "Cu", "Cu", "Cu", "Cu", "Cu", "Cu", "Cu", "Cu", "Cu", "Cu", "Cu", "Cu", "Cu"], "positions_angstrom": [[-14.392, -10.175, 5.5], [-10.279, -7.267, 5.5], [-10.279, -10.175, 5.5], [-6.166, -7.267, 5.5], [-6.166, -1.45, 5.5], [-6.166, -4.359, 5.5], [-14.392, -13.083, 5.5], [-2.054, -1.45, 5.5], [-12.337, -11.634, 5.63], [-8.225, -8.726, 5.63], [-12.337, -8.726, 5.63], [-8.225, -5.818, 5.63], [-4.112, -2.909, 5.63], [-8.225, -2.909, 5.63], [-4.112, 2.907, 5.63], [-4.112, -0.001, 5.63], [-12.338, -10.178, 7.602], [-8.225, -7.27, 7.602], [-12.338, -7.27, 7.602], [-8.225, -4.362, 7.602], [-4.113, -1.454, 7.602], [-4.113, -4.362, 7.602], [-12.338, -13.086, 7.602], [-4.113, 1.454, 7.602], [-14.394, -11.632, 7.602], [-10.282, -8.724, 7.602], [-10.282, -11.632, 7.602], [-10.282, -5.816, 7.602], [-6.169, -2.908, 7.602], [-6.169, -5.816, 7.602], [-2.056, 0.0, 7.602], [-6.169, 0.0, 7.602], [-14.382, -10.185, 9.671], [-10.291, -7.275, 9.666], [-10.282, -10.183, 9.65], [-6.197, -7.264, 9.698], [-6.174, -1.448, 9.697], [-6.195, -4.349, 9.706], [-2.03, 1.447, 9.696], [-2.038, -1.46, 9.698], [-12.321, -11.637, 9.614], [-8.238, -8.72, 9.612], [-12.333, -8.725, 9.608], [-8.257, -5.807, 9.625], [-4.121, -2.905, 9.649], [-8.261, -2.898, 9.642], [0.032, -0.007, 9.629], [-4.089, -0.004, 9.644], [-12.309, -10.169, 11.728], [-8.283, -7.307, 11.698], [-12.345, -7.308, 11.704], [-8.339, -4.344, 11.69], [-4.073, -1.452, 11.779], [-4.185, -4.328, 11.764], [-12.26, -13.072, 11.726], [-4.006, 1.442, 11.732], [-14.323, -11.604, 11.651], [-10.291, -8.754, 11.634], [-10.25, -11.614, 11.626], [-10.34, -5.862, 11.649], [-6.218, -2.889, 11.67], [-6.254, -5.819, 11.672], [-1.984, 0.002, 11.664], [-6.15, 0.004, 11.666], [-11.606, -1.43, 13.872], [-9.551, -2.891, 14.072], [-9.823, -5.234, 14.043], [-11.889, -3.803, 13.921], [-12.204, -6.198, 13.809], [-12.432, -8.699, 13.756], [-14.242, -4.723, 13.948], [-14.494, -7.256, 13.913], [-14.765, -9.766, 13.935], [-15.076, -12.154, 14.021], [-16.806, -8.267, 13.874], [-17.128, -10.664, 13.93], [-17.366, -13.075, 13.872], [-17.5, -15.527, 13.924], [-19.423, -11.616, 14.022], [-19.568, -14.025, 13.978], [-7.347, -1.916, 13.918], [-9.388, -0.508, 14.01], [-10.867, -0.279, 16.025], [-8.789, -1.725, 16.077], [-9.002, -4.168, 16.082], [-11.084, -2.711, 16.036], [-11.332, -5.144, 16.019], [-11.583, -7.558, 15.976], [-13.37, -3.687, 16.042], [-13.623, -6.102, 15.981], [-13.853, -8.531, 15.971], [-14.089, -10.954, 16.025], [-15.921, -7.067, 15.978], [-16.15, -9.492, 16.008], [-16.409, -11.905, 16.037], [-16.64, -14.313, 16.037], [-18.45, -10.458, 16.064], [-18.677, -12.87, 16.049], [-18.887, -15.294, 16.035], [-20.943, -13.828, 16.048], [-5.896, -2.037, 18.112], [-7.953, -0.583, 18.112], [-8.181, -3.007, 18.112], [-10.237, -1.553, 18.112], [-10.466, -3.976, 18.112], [-10.694, -6.4, 18.112], [-12.522, -2.522, 18.112], [-12.751, -4.946, 18.112], [-12.979, -7.369, 18.112], [-13.208, -9.792, 18.112], [-15.036, -5.915, 18.112], [-15.264, -8.338, 18.112], [-15.492, -10.762, 18.112], [-15.721, -13.185, 18.112], [-17.549, -9.308, 18.112], [-17.777, -11.731, 18.112], [-18.006, -14.155, 18.112], [-20.062, -12.701, 18.112], [-11.684, -1.391, 20.168], [-9.628, -2.845, 20.168], [-9.857, -5.269, 20.168], [-11.913, -3.815, 20.168], [-12.141, -6.238, 20.168], [-12.37, -8.662, 20.168], [-14.198, -4.784, 20.168], [-14.426, -7.207, 20.168], [-14.655, -9.631, 20.168], [-14.883, -12.054, 20.168], [-16.711, -8.177, 20.168], [-16.94, -10.6, 20.168], [-17.168, -13.024, 20.168], [-17.396, -15.447, 20.168], [-19.224, -11.57, 20.168], [-19.453, -13.993, 20.168], [-7.343, -1.876, 20.168], [-9.4, -0.422, 20.168]]}, "structure_relaxed_by_DFT": {"cell_angstrom": [[-4.113, 2.908, 0.0], [-12.338, -14.541, 0.0], [0.0, 0.0, 25.668]], "elements": ["Si", "Si", "Si", "Si", "Si", "Si", "Si", "Si", "Ru", "Ru", "Ru", "Ru", "Ru", "Ru", "Ru", "Ru", "Si", "Si", "Si", "Si", "Si", "Si", "Si", "Si", "Ru", "Ru", "Ru", "Ru", "Ru", "Ru", "Ru", "Ru", "Si", "Si", "Si", "Si", "Si", "Si", "Si", "Si", "Ru", "Ru", "Ru", "Ru", "Ru", "Ru", "Ru", "Ru", "Si", "Si", "Si", "Si", "Si", "Si", "Si", "Si", "Ru", "Ru", "Ru", "Ru", "Ru", "Ru", "Ru", "Ru", "Cu", "Cu", "Cu", "Cu", "Cu", "Cu", "Cu", "Cu", "Cu", "Cu", "Cu", "Cu", "Cu", "Cu", "Cu", "Cu", "Cu", "Cu", "Cu", "Cu", "Cu", "Cu", "Cu", "Cu", "Cu", "Cu", "Cu", "Cu", "Cu", "Cu", "Cu", "Cu", "Cu", "Cu", "Cu", "Cu", "Cu", "Cu", "Cu", "Cu", "Cu", "Cu", "Cu", "Cu", "Cu", "Cu", "Cu", "Cu", "Cu", "Cu", "Cu", "Cu", "Cu", "Cu", "Cu", "Cu", "Cu", "Cu", "Cu", "Cu", "Cu", "Cu", "Cu", "Cu", "Cu", "Cu", "Cu", "Cu", "Cu", "Cu", "Cu", "Cu"], "positions_angstrom": [[-14.392, -10.175, 5.5], [-10.279, -7.267, 5.5], [-10.279, -10.175, 5.5], [-6.166, -7.267, 5.5], [-6.166, -1.45, 5.5], [-6.166, -4.359, 5.5], [-14.392, -13.083, 5.5], [-2.054, -1.45, 5.5], [-12.337, -11.634, 5.63], [-8.225, -8.726, 5.63], [-12.337, -8.726, 5.63], [-8.225, -5.818, 5.63], [-4.112, -2.909, 5.63], [-8.225, -2.909, 5.63], [-4.112, 2.907, 5.63], [-4.112, -0.001, 5.63], [-12.338, -10.178, 7.602], [-8.225, -7.27, 7.602], [-12.338, -7.27, 7.602], [-8.225, -4.362, 7.602], [-4.113, -1.454, 7.602], [-4.113, -4.362, 7.602], [-12.338, -13.086, 7.602], [-4.113, 1.454, 7.602], [-14.394, -11.632, 7.602], [-10.282, -8.724, 7.602], [-10.282, -11.632, 7.602], [-10.282, -5.816, 7.602], [-6.169, -2.908, 7.602], [-6.169, -5.816, 7.602], [-2.056, 0.0, 7.602], [-6.169, 0.0, 7.602], [-14.376, -10.185, 9.644], [-10.292, -7.272, 9.638], [-10.278, -10.184, 9.624], [-6.198, -7.264, 9.666], [-6.174, -1.45, 9.669], [-6.195, -4.354, 9.672], [-2.029, 1.45, 9.671], [-2.039, -1.457, 9.672], [-12.314, -11.638, 9.608], [-8.241, -8.721, 9.6], [-12.327, -8.728, 9.596], [-8.26, -5.81, 9.621], [-4.121, -2.905, 9.635], [-8.258, -2.902, 9.633], [0.033, -0.004, 9.63], [-4.093, -0.0, 9.638], [-12.295, -10.176, 11.708], [-8.288, -7.299, 11.684], [-12.339, -7.307, 11.674], [-8.329, -4.344, 11.693], [-4.083, -1.45, 11.76], [-4.176, -4.334, 11.749], [-12.26, -13.067, 11.716], [-4.022, 1.449, 11.725], [-14.315, -11.604, 11.63], [-10.288, -8.75, 11.607], [-10.232, -11.615, 11.6], [-10.352, -5.853, 11.624], [-6.211, -2.899, 11.639], [-6.251, -5.82, 11.643], [-1.996, 0.002, 11.64], [-6.163, -0.001, 11.639], [-11.581, -1.43, 13.868], [-9.527, -2.89, 14.023], [-9.801, -5.243, 14.007], [-11.865, -3.802, 13.891], [-12.215, -6.187, 13.768], [-12.457, -8.688, 13.725], [-14.25, -4.722, 13.93], [-14.519, -7.243, 13.899], [-14.794, -9.739, 13.92], [-15.093, -12.133, 13.984], [-16.839, -8.257, 13.846], [-17.148, -10.657, 13.893], [-17.377, -13.062, 13.86], [-17.5, -15.506, 13.899], [-19.434, -11.602, 13.979], [-19.567, -14.017, 13.936], [-7.324, -1.916, 13.892], [-9.371, -0.496, 13.962], [-10.856, -0.267, 15.988], [-8.784, -1.718, 16.029], [-8.99, -4.163, 16.037], [-11.068, -2.706, 15.997], [-11.316, -5.142, 15.975], [-11.575, -7.551, 15.938], [-13.349, -3.684, 16.004], [-13.606, -6.098, 15.948], [-13.844, -8.524, 15.94], [-14.087, -10.944, 15.986], [-15.92, -7.056, 15.946], [-16.154, -9.476, 15.979], [-16.407, -11.89, 15.999], [-16.634, -14.301, 15.996], [-18.449, -10.445, 16.017], [-18.676, -12.855, 16.004], [-18.884, -15.278, 15.993], [-20.939, -13.819, 16.004], [-5.896, -2.045, 18.057], [-7.953, -0.591, 18.057], [-8.181, -3.014, 18.057], [-10.238, -1.56, 18.057], [-10.466, -3.984, 18.057], [-10.695, -6.407, 18.057], [-12.522, -2.53, 18.057], [-12.751, -4.953, 18.057], [-12.979, -7.377, 18.057], [-13.208, -9.8, 18.057], [-15.036, -5.923, 18.057], [-15.264, -8.346, 18.057], [-15.493, -10.77, 18.057], [-15.721, -13.193, 18.057], [-17.549, -9.315, 18.057], [-17.778, -11.739, 18.057], [-18.006, -14.162, 18.057], [-20.062, -12.708, 18.057], [-11.685, -1.399, 20.113], [-9.628, -2.853, 20.113], [-9.857, -5.276, 20.113], [-11.913, -3.822, 20.113], [-12.142, -6.246, 20.113], [-12.37, -8.669, 20.113], [-14.198, -4.792, 20.113], [-14.426, -7.215, 20.113], [-14.655, -9.639, 20.113], [-14.883, -12.062, 20.113], [-16.711, -8.184, 20.113], [-16.94, -10.608, 20.113], [-17.168, -13.031, 20.113], [-17.397, -15.455, 20.113], [-19.225, -11.577, 20.113], [-19.453, -14.001, 20.113], [-7.344, -1.884, 20.113], [-9.4, -0.43, 20.113]]}, "run_times": ["search of a film's placings with PET-MAD (136 atoms): 53 s on 16 vCPUs (AMD EPYC).", "r²SCAN+rVV10 relaxation of a slab, 5 runs (64 to 136 atoms): 97 to 499 s each on 16 vCPUs (AMD EPYC)."]}